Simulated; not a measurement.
{"series": "RhCp(CO)2* + O* → Rh(cyclo[CCHCHCHCH])(CO)2* + OH* (Cp is cyclopentadienyl, C5H5) on Rh(111)", "what_changes": "the layer that covers the face", "about": "These values are gathered from the members' own records, and the series may have further members that aren't given here. A pair of members is compared in the methods that have both. The methods disagree on it if two put it in opposite orders, each by more than any stated margin, and it's otherwise too close to tell if one is within that margin. Signs are counted likewise. A percentage is null where the mean size is within the margin. Agreement between methods doesn't show that they're right.", "quantities": [{"quantity": "the top above the reactants, in eV", "methods_and_checks": ["Plane-wave PAW DFT. rev-vdW-DF2 made the structures and vibrations, from starts that learned potentials proposed, and r²SCAN+rVV10, optB88-vdW and RPBE are single points on those structures. optB88-vdW is close kin to rev-vdW-DF2, so their agreement shows little. RPBE has no dispersion, so it binds large fragments too weakly, to the slab and to each other. A star marks what is adsorbed. Energies are electronic, with no zero-point energy unless they say so. PET-MAD ran with D3 dispersion. A covered cell keeps its whole layer, and no barrier to getting through that is counted. Against 15 barriers of small molecules on Ru, Rh, Ir and NiAl, derived from measurements (three are those of functionals that match molecular beams, one of them RPBE), the mean absolute error was 0.41 eV (46% of the mean size) in rev-vdW-DF2, 0.50 (55%) in r²SCAN+rVV10, 0.35 (39%) in optB88-vdW and 0.16 (18%) in RPBE. On average rev-vdW-DF2 put the 7 from the gas 0.56 eV (77%) too low, the 5 splittings on the surface 0.29 eV (31%) too low and the 3 recombinations 0.28 eV (22%) too high. In rev-vdW-DF2, 29 differences between them of over 0.2 eV (0.87 on average) were 58% off, and 86% had the right sign. So rev-vdW-DF2 missed our pass mark (0.2 eV and 25%, with differences under 50% off and 85% right in sign). RPBE met it. Trends between faces are barely tested. No measured case had a halogen, a precursor or a large ligand, or was on Mo or a silicide. That check is of clean faces. Among spectators only two values were checked, water's binding among O on Ru and CO's barrier to burning among O on Rh (with 0.44 of a layer, against the measured 0.5), and the mean absolute error was 0.18 eV (20% of the mean size) in rev-vdW-DF2, 0.33 (37%) in r²SCAN+rVV10, 0.18 (21%) in optB88-vdW and 0.27 (30%) in RPBE. These are too few for a pass."], "members": [{"member": "none", "rev-vdW-DF2": 1.08, "r²SCAN+rVV10": 1.13, "optB88-vdW": 1.12, "RPBE": 1.45}, {"member": "O*, 8 in the cell, or 5.1 a nm²", "note": "Its own record lists doubts.", "rev-vdW-DF2": 1.72, "r²SCAN+rVV10": 1.67, "optB88-vdW": 1.82, "RPBE": 2.05}, {"member": "O*, 16 in the cell, or 10.2 a nm²", "note": "Its own record lists doubts.", "rev-vdW-DF2": 1.93, "r²SCAN+rVV10": 1.85, "optB88-vdW": 1.99, "RPBE": 2.18}], "agreement": {"margin": 0.05, "all methods but RPBE": {"on_each_member's_sign": {"agree": 3, "disagree": 0}, "on_each_pair's_order": {"agree": 3, "disagree": 0}}, "all methods": {"on_each_member's_sign": {"agree": 3, "disagree": 0}, "on_each_pair's_order": {"agree": 3, "disagree": 0}}, "r²SCAN+rVV10 against rev-vdW-DF2": {"on_each_member's_sign": {"agree": 3, "disagree": 0}, "on_each_pair's_order": {"agree": 3, "disagree": 0}, "mean_difference": -0.0267, "mean_absolute_difference_as_percent_of_the_mean_size": 3.8, "mean_absolute_difference_in_changes_between_members_as_percent_of_their_mean_size": 15.3}, "optB88-vdW against rev-vdW-DF2": {"on_each_member's_sign": {"agree": 3, "disagree": 0}, "on_each_pair's_order": {"agree": 3, "disagree": 0}, "mean_difference": 0.0667, "mean_absolute_difference_as_percent_of_the_mean_size": 4.2, "mean_absolute_difference_in_changes_between_members_as_percent_of_their_mean_size": 7.1}, "RPBE against rev-vdW-DF2": {"on_each_member's_sign": {"agree": 3, "disagree": 0}, "on_each_pair's_order": {"agree": 3, "disagree": 0}, "mean_difference": 0.317, "mean_absolute_difference_as_percent_of_the_mean_size": 20.1, "mean_absolute_difference_in_changes_between_members_as_percent_of_their_mean_size": 14.1}}}]}